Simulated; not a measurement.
{"formula": "Cu3Ni3Se8", "space_group": "R-3m", "property": "magnetic ordering temperature, exchange couplings and magnons", "method": {"name": "r²SCAN linear response, with a classical Monte Carlo", "program": "The DFT code and UppASD 6.0.2"}, "notes": ["The spins are turned slightly, with all the electrons free to relax, and the energy is mapped on E = −Σ J e·e over pairs of unit vectors, so a positive J favours parallel spins.", "The Curie–Weiss temperature is much rougher than an ordering temperature, and can have the wrong sign where couplings compete.", "A coupling's neighbours are the number of such pairs that an atom of its first site has, on average.", "The remaining notes are on the crystal's structure and ground state.", "Without a U, r²SCAN can turn an insulating sulfide or selenide with moments into a metal, as r²SCAN did GaV₄S₈ in our tests, though most such metals had no gap in HSE06 either.", "r²SCAN can give a metal moments that are too large, or that the real one lacks, and can choose the wrong order."], "caution": "Some of these results are doubtful; see the notes after them.", "values": {"curie_temperature_K": 182, "mean_field_temperature_K": 212, "curie_weiss_temperature_K": 212, "model_keeps_the_order": true, "magnon_bandwidth_meV": 269, "spin_wave_stiffness_meV_Å2": 1320, "exchange_stiffness_pJ_per_m": 3.6, "mean_spins_with_what_they_induce_μB": {"Ni": 0.58}, "chief_couplings": [{"pair": "Ni–Ni", "distance_Å": 3.57, "neighbours": 4, "J_meV": 2.45}, {"pair": "Ni–Ni", "distance_Å": 6.19, "neighbours": 4, "J_meV": -0.42}, {"pair": "Ni–Ni", "distance_Å": 6.21, "neighbours": 4, "J_meV": -0.26}, {"pair": "Ni–Ni", "distance_Å": 7.14, "neighbours": 2, "J_meV": 2.96}, {"pair": "Ni–Ni", "distance_Å": 7.14, "neighbours": 4, "J_meV": 1.92}, {"pair": "Ni–Ni", "distance_Å": 7.16, "neighbours": 4, "J_meV": 5.78}, {"pair": "Ni–Ni", "distance_Å": 7.16, "neighbours": 2, "J_meV": 1.34}, {"pair": "Ni–Ni", "distance_Å": 8.0, "neighbours": 8, "J_meV": 1.39}, {"pair": "Ni–Ni", "distance_Å": 12.42, "neighbours": 2, "J_meV": -0.43}, {"pair": "Ni–Ni", "distance_Å": 12.42, "neighbours": 4, "J_meV": -0.07}]}, "structure": {"cell": {"a": 7.142, "c": 17.574}, "sites": [["Cu", "3a", 0, 0, 0], ["Cu", "6c", 0, 0, 0.3759], ["Ni", "9d", 0.5, 0, 0.5], ["Se", "6c", 0, 0, 0.2397], ["Se", "18h", 0.1546, 0.8454, 0.0892]], "relaxed_in": "r²SCAN", "starting_structure": "a calculated one from the Alexandria database"}, "ground_state": {"method": "r²SCAN", "program": "dft", "energy_above_hull_meV_per_atom": 26, "magnetic_order": "ferromagnetic"}, "notes_on_the_results": {"notes": ["In this calculation it is a metal.", "All of one atom's couplings add up to: Ni +54.9 meV. The model fades them out between 12 and 24 Å, and each sum is of the faded ones, though the chief couplings are given whole.", "In the model this order is stable against every small turn, so no spiral, canting or other order lies lower.", "Moments this small change their size as they turn, which the model leaves out, so the temperatures may be wrong by a factor of two or more.", "The magnons are from linear spin-wave theory without anisotropy. Their stiffness is the geometric mean of three principal values that run from 1200 to 1700 meV Å². The higher magnons would be broadened by the electrons' spin flips. The model holds these small moments at a fixed size, so its magnons may be far off.", "The response is on a k-mesh of 343 points, with a smearing of 0.1 eV.", "A metal's distant couplings converge slowly. In our test on 142 metals of up to 16 atoms, by the force theorem, a k-mesh 1.5 times as fine, with the couplings faded out by 36 Å, changed the mean-field temperature by a median 1%. It changed those stiffnesses and magnon speeds that we would give as values by a median 3%, and one in ten by over 14%, and it reversed the order's stability against small turns in 9 of the metals."]}, "run_times": {"this_property": ["r²SCAN single point (14 atoms, 4×4×4 k-mesh, spin-polarised, light settings): 21 s on 4 vCPUs (Intel Xeon).", "r²SCAN single point with exchange couplings (14 atoms, 7×7×7 k-mesh, spin-polarised): 6.2 min on 16 vCPUs (Intel Xeon).", "UppASD, classical Heisenberg Monte Carlo temperature scan with the model's ground state and spin waves (3 spins and 1,002 couplings per cell, supercells of some thousands of spins): 4.8 min on 2 vCPUs (AMD EPYC).", "Together these used 1.8 vCPU-hours."]}}